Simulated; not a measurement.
{"formula": "La3NiC4", "space_group": "C2/m", "property": "optical response and colour of a metal", "method": {"name": "r²SCAN", "program": "dft", "known_error": "In our tests on 21 metals, its reflectance near 633 nm missed the measured one by 4 percentage points in the median, but by 19 to 28 in copper, TiN and AuAl₂, and in an earlier test by 38 in VN."}, "notes": ["The spectrum is that of independent particles, without local fields or spin–orbit coupling. The free electrons' damping isn't calculated, but taken as 0.1 eV. The transitions between bands are smeared by 0.1 eV, and their lifetimes, which would smooth peaks and dips, are left out.", "A reflectance is a flat surface's at normal incidence, and the colour is that of its mirror reflection in daylight. They and ε are means over polarisations. The film is free-standing and has that mean ε, and the sunlight is AM1.5G. The sphere is far smaller than the wavelength, and a value for a range is a mean over photon energy.", "r²SCAN misplaces the f levels of La, so the transitions from or to them are unreliable.", "The lowest plasmon is taken as the first energy at which ε₁ rises through zero with an ε₂ under 2, or under 5 if that zero is sharp. The strongest peak of energy loss can lie far higher. Over 8 eV ε₁ often grazes zero, so the plasmon can be many eV wide, and another zero could have counted. Its energy hasn't been tested against measurement."], "structure": {"cell": {"a": 16.41, "b": 3.868, "c": 4.416, "beta": 99.54}, "sites": [["La", "2a", 0, 0, 0], ["La", "4i", 0.1759, 0, 0.7111], ["Ni", "2d", 0, 0.5, 0.5], ["C", "4i", 0.337, 0, 0.7785], ["C", "4i", 0.406, 0, 0.6575]], "relaxed_in": "r²SCAN", "starting_structure": "a calculated one from the Open Quantum Materials Database"}, "values": {"unscreened_plasma_energy_of_free_electrons_eV": 3.22, "least_unscreened_plasma_energy_over_polarisations_eV": 2.69, "polarisation_of_plasmon_and_onset": "in the direction in which the crystal conducts best", "lowest_plasmon_eV": 13.12, "interband_onset_eV": null, "reflectance_percent": {"450 nm": 36, "550 nm": 44, "633 nm": 53, "650 nm": 54}, "permittivity_at_633_nm": {"ε1": -4.5, "ε2": 9.7}, "interband_ε2": {"0.5 eV": 35, "0.75 eV": 40, "1 eV": 36, "1.25 eV": 26, "1.5 eV": 18, "2 eV": 9.2, "3 eV": 6.9, "5 eV": 5.2}, "plasmonic_quality_−ε1/ε2_at_633_nm": 0.46, "colour_CIELAB": {"L*": 73, "a*": 7, "b*": 11, "C*": 13}, "sunlight_absorbed_by_an_opaque_piece_percent": 47, "daylight_through_a_10_nm_film_percent": 48, "width_of_hyperbolic_range_eV": 0.0, "absorption_of_a_small_sphere_in_water_um2_per_um3": {"400 to 700 nm": 26, "700 to 1350 nm": 6.7}, "mean_interband_ε2_from_800_to_2500_nm": 31}, "ground_state": {"method": "r²SCAN", "program": "dft", "energy_above_hull_meV_per_atom": 6, "magnetic_order": "none"}, "notes_on_the_results": {"notes": ["The free electrons' plasma energy is 3.22 eV (4.0 at 13° from a, 2.9 at 23° from c and 2.7 along b). The plasmon is given for light polarised in the direction in which the crystal conducts best. That polarisation's ε₁ first rises through zero at 2.58 eV, but with an ε₂ of 8.1 that is too damped to count as a plasmon. The lowest zero that is sharp, or has little loss, is the plasmon at 13.12 eV.", "Up to 8 eV, the mean ε₂ of the transitions between bands has local peaks of 7.3 at 4.3 eV and 6.9 at 6.0 eV. For light polarised in the direction in which the crystal conducts best, the ε₂ of the transitions between bands is already over 1 at 0.3 eV, the lowest energy that is looked at, so no onset is given. A clear window, in which it stays under 1 just above the plasmon, is looked for only where the plasmon lies under 5 eV.", "At 633 nm, by axis, ε is −12 + 9.4i at 10° from a, −1.6 + 10i along b and 0.41 + 9.6i at 20° from c. Depending on the polarisation, the reflectance runs from 42 to 72%, a contrast of 30 points.", "Between 0.5 and 5 eV, a small sphere of it in water absorbs with its most prominent peak at 2.33 eV, where its cross-section for each volume is 33 μm² per μm³ and ε is −3.2 + 4.6i for the polarisation that absorbs most. By 5 eV that cross-section has risen further, to 56. The sphere's plasmon needs ε₁ near −3.5 and a small ε₂.", "From 1.90 eV to 3.66 eV, ε₁ is negative for one polarisation and positive for another, and that is the widest of several such stretches. But to count as hyperbolic it has to be larger in size than ε₂ in both, and no such range is 0.05 eV wide. Within that stretch it comes nearest at 3.32 eV, where ε is −2.3 + 7.1i at 27° from a and 2.3 + 5.0i at 36° from c.", "The remaining notes are on the crystal's structure and ground state.", "The crystal's relaxation began in space group P-1 with 8 atoms in the primitive cell, and ended within 0.03 Å of the higher symmetry of space group C2/m."]}, "run_times": {"this_property": ["r²SCAN single point with independent-particle optics (8 atoms, 480 k-points, 240-point k-mesh for the optics, 118 bands, k·p interpolation between the k-points): 52 s on 16 vCPUs (AMD EPYC)."]}}